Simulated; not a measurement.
{"formula": "GaCrSe3", "space_group": "Cmc2_1", "property": "lattice thermal conductivity", "of": {"temperature_K": 300}, "method": {"name": "the phonons' Boltzmann equation with three-phonon, four-phonon and isotope scattering but none by spins, and wave-like tunnelling between branches, on forces from r²SCAN+rVV10", "program": "The DFT code, phono3py 4.13 and FourPhonon 1.3, with our own scripts for the force constants", "known_error": "In our test of r²SCAN+rVV10 near 300 K on 14 crystals of layers or chains, and none of molecules, it was typically a factor of 1.4 from the measured value, and mostly too high. None of those was a metal or a magnet, or held hydrogen."}, "notes": ["The conductivity is a mean over directions, for the perfect lattice as it is at 0 K, whether or not that survives to this temperature.", "The force constants were fitted to the forces in 70 randomly displaced supercells, with Born charges found by perturbation theory with PBEsol+U, on the crystal as relaxed in that, with a U of 2.8 eV on Cr.", "Across weak bonds the value is the least sure: in three layered crystals, other random supercells moved it by 11 to 24%, and the ratio of the best direction to the worst by up to 37%.", "The strongest bonds set the cubic forces' share, which says little of a loosely held atom.", "The carriers' medians are weighted by the heat that each mode carries, and that of the free path needn't be the product of the other two. These medians follow whichever modes still carry the heat, so more scattering can raise them.", "The carriers' speed along a direction is only its part that way, and the figures that name no direction are of the mean.", "Branches are counted from the lowest at each wavevector.", "The phonons' mesh has 918 wavevectors, and a listed mode's share of the heat is that of all its equivalent wavevectors together. The modes nearest Γ also stand for the longer waves that the mesh misses, so their shares, and those of the lowest frequencies, depend on the mesh.", "The grains' walls are taken to scatter every phonon. The values by axis within one grain include tunnelling.", "The crystal is taken as perfectly ordered, and any mixing of its elements on one kind of site, as in a solid solution, would usually lower the conductivity, and greatly if their masses differ widely.", "An element's sites are numbered in the order in which the structure lists them.", "The heat capacity and the diffusivity too are the vibrations' alone.", "Wavevectors q are in the reciprocal axes of the conventional cell. After ≡ comes the shortest equivalent one.", "The remaining notes are on the crystal's structure and ground state.", "Without a U, the gap in r²SCAN+rVV10 of a compound with moments on an open d shell can be several times too narrow.", "r²SCAN+rVV10 can choose the wrong magnetic order, or give one to a crystal that really has none."], "caution": "The crystal's structure or ground state is in some doubt; see the notes after the results.", "structure": {"cell": {"a": 3.768, "b": 19.269, "c": 6.153}, "sites": [["Ga", "4a", 0, 0.1202, 0], ["Cr", "4a", 0, 0.3289, 0.0662], ["Se", "4a", 0, 0.1071, 0.3806], ["Se", "4a", 0, 0.2279, 0.7922], ["Se", "4a", 0, 0.4343, 0.3252]], "relaxed_in": "r²SCAN+rVV10", "starting_structure": "a calculated one from the Alexandria database"}, "values": {"conductivity_W_per_m_K": 11, "conductivity_by_axis_W_per_m_K": {"a": 18, "b": 1.4, "c": 13}, "isotopically_pure_conductivity_W_per_m_K": 11, "conductivity_in_100_nm_grains_W_per_m_K": 5.6, "conductivity_by_axis_within_one_100_nm_grain_W_per_m_K": {"a": 10, "b": 0.49, "c": 6.1}, "frequency_below_which_heat_is_carried_in_100_nm_grains_cm-1": {"50%": 69, "90%": 114}, "percent_of_heat_by_the_lowest_three_branches_in_100_nm_grains": 53, "lattice_thermal_diffusivity_mm2_per_s": 6.2, "isochoric_heat_capacity_MJ_per_m3_K": 1.73, "heat_carriers": {"median_free_path_nm": 90, "median_speed_km_per_s": 2.2, "median_lifetime_ps": 36, "percent_of_heat_capacity_that_carries_half_the_heat": 1.5}, "heat_carriers_along_the_best_direction": {"median_speed_km_per_s": 1.8, "median_lifetime_ps": 28, "percent_of_heat_capacity_that_carries_half_the_heat": 1.6}, "heat_carriers_along_the_worst_direction": {"median_speed_km_per_s": 1.3, "median_lifetime_ps": 120, "percent_of_heat_capacity_that_carries_half_the_heat": 0.06}, "frequency_below_which_heat_is_carried_cm-1": {"50%": 48, "90%": 103}, "percent_of_heat_by_frequency_cm-1": {"0 to 40": 43, "40 to 60": 20, "60 to 80": 14, "80 to 100": 11, "100 to 120": 8, "over 120": 4}, "percent_of_heat_by_branch": {"1": 18, "2": 25, "3": 26, "4": 6, "5": 5, "6": 6, "7 to 30": 14}, "modes_that_carry_the_most_heat": [{"branch": 3, "at": "q = (0, 1/3, 1/9)", "equivalent_wavevectors": 4, "frequency_cm-1": 30, "speed_km_per_s": 4.6, "lifetime_ps": 89, "percent_of_heat": 2.5}, {"branch": 3, "at": "q = (1/17, 1/3, 1/9)", "equivalent_wavevectors": 8, "frequency_cm-1": 38, "speed_km_per_s": 4.3, "lifetime_ps": 59, "percent_of_heat": 2.4}, {"branch": 3, "at": "q = (1/17, 0, 0)", "equivalent_wavevectors": 2, "frequency_cm-1": 24, "speed_km_per_s": 4.5, "lifetime_ps": 170, "percent_of_heat": 2.2}, {"branch": 3, "at": "q = (0, 0, 1/9)", "equivalent_wavevectors": 2, "frequency_cm-1": 30, "speed_km_per_s": 4.8, "lifetime_ps": 110, "percent_of_heat": 2.0}, {"branch": 2, "at": "q = (1/17, 1/3, 1/9)", "equivalent_wavevectors": 8, "frequency_cm-1": 24, "speed_km_per_s": 2.6, "lifetime_ps": 120, "percent_of_heat": 1.9}, {"branch": 3, "at": "q = (1/17, 0, 1/9)", "equivalent_wavevectors": 4, "frequency_cm-1": 38, "speed_km_per_s": 4.5, "lifetime_ps": 72, "percent_of_heat": 1.9}, {"branch": 2, "at": "q = (1/17, 0, 1/9)", "equivalent_wavevectors": 4, "frequency_cm-1": 23, "speed_km_per_s": 2.8, "lifetime_ps": 180, "percent_of_heat": 1.8}, {"branch": 3, "at": "q = (1/17, 1/3, 0)", "equivalent_wavevectors": 4, "frequency_cm-1": 27, "speed_km_per_s": 4.0, "lifetime_ps": 90, "percent_of_heat": 1.8}], "heat_capacity_weighted_anharmonic_linewidth_percent_of_frequency": 0.64, "cubic_forces_at_classical_thermal_displacements_percent_of_harmonic": 17, "four_phonon_percent_of_heat_carrying_phonons_scattering": 5, "tunnelling_percent_of_conductivity": 0}, "ground_state": {"method": "r²SCAN+rVV10", "program": "dft", "energy_above_hull_meV_per_atom": 8, "magnetic_order": "antiferromagnetic"}, "notes_on_the_results": {"notes": ["The forces are those of the antiferromagnetic state that was calculated, at 0 K. Its spins then have less symmetry than the crystal, so the fit averages the force constants over their domains, and misses the harmonic forces by 1.0%. Heat that the spins carry is left out, and so is their scattering of phonons. That scattering would lower the lattice's part, above all where the spins are disordered. In our test at 300 K, MnF₂, MnO and MnTe, and NiO and Fe₂O₃ with a U, came out at 0.7 to 1.4 times their measured conductivities, but Cr₂O₃ at 3.4 times.", "The conductivity would be 6% higher without four-phonon scattering, and 5% lower in the relaxation-time approximation.", "Our own correction for the longest sound waves, which phono3py's mesh samples poorly, gives 10% of the conductivity.", "By the fitted force constants, the lowest optical mode at Γ is 51 cm⁻¹, moving the atoms mostly along a, with 56% of its kinetic energy on Se (37% on Se3 and 14% on Se1) and 36% on Ga; and the lowest mode of the waves that double the cell, at the zone-boundary point q = (1, 0, 0) ≡ (0, 1, 0), is 13 cm⁻¹, moving the atoms mostly along c, with 65% of its kinetic energy on Se (23% on Se2 and 22% on Se1), 20% on Ga and 15% on Cr. Under 40 cm⁻¹ the fit can be off by tens of cm⁻¹, and can hide a weak instability. A mode can be low because its atoms are heavy, so these shares needn't show which atom is held most loosely.", "A separate calculation of its harmonic spectrum, by frozen waves, found no imaginary mode at its own wavevectors.", "The remaining notes are on the crystal's structure and ground state.", "The crystal lies 8 meV per atom above another structure of this formula, a measured one (COD 1540345) in space group Pnma.", "In its magnetic order, a distortion shifts atoms by up to 0.01 Å, which is averaged out in the structure that is given."]}, "run_times": {"this_property": ["Drawing of randomly displaced supercells: 1 s on 4 vCPUs (AMD EPYC).", "r²SCAN+rVV10 single point, 74 runs (spin-polarised): from 42 s (60 atoms, 2×2×2 k-mesh) to 6.2 min (100 atoms, 12 k-points) on 16 vCPUs, summing to 2.1 h.", "PBEsol+U single point (20 atoms, 20 k-points, spin-polarised): 25 s on 4 vCPUs (Intel Xeon).", "PBEsol+U single point (20 atoms, 80 k-points, spin-polarised): 18 s on 16 vCPUs (Intel Xeon).", "PBEsol+U relaxation, 2 runs (20 atoms, spin-polarised): 47 s (80 k-points, 2 steps) and 94 s (60 k-points, 9 steps) on 16 vCPUs (Intel Xeon).", "PBEsol+U single point with band energies, 2 runs (20 atoms, 80 k-points, spin-polarised): 39 s (bands at 14 k-points) and 1.9 min (bands at 89 k-points) on 16 vCPUs (Intel Xeon).", "PBEsol+U DFPT permittivity and Born charges with their ground state (20 atoms, 81 k-points, further k-points of its own for the field's response, spin-polarised): 5.1 min on 16 vCPUs (Intel Xeon).", "phono3py and FourPhonon, phonon Boltzmann transport with three-phonon scattering and randomly sampled four-phonon processes, after a fit of force constants to given forces (10 atoms, 918 three-phonon q-points): 3.9 min on 16 vCPUs (Intel Xeon).", "Together these used 38 vCPU-hours."]}}